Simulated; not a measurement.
{"material": "amorphous C₅₈Si₄₂ at 2.608 g/cm³", "nominal_atomic_percent": {"C": 58.0, "Si": 42.0}, "how_its_cells_were_made": "Learned potentials (NEPs) cooled 6 melts of about 100 atoms (starting temperature 3400 to 4300 K) at 7.4 to 9.5 K/ps, at the stated density. Of several coolings of each, the amorphous one of lowest energy was annealed by the learned potential PET-MAD. The amorphous ones were 1 from NEP89 and 5 from the NEP fitted to PBEsol. VASP, in r²SCAN+rVV10 without spin, then relaxed each glass's atoms at 0 K. Springs hindered gas molecules from forming while it was hot. The density is an input. So fast a quench leaves far more dangling bonds than a real film has, and the composition may really crystallise or unmix.", "cell": "Number 5 of 6. One cell's values scatter about the glass's.", "atoms_in_the_cell": {"C": 58, "Si": 42}, "structure": {"method": "A learned potential's quench, last relaxed in r²SCAN+rVV10 by our DFT code.", "cubic_cell_side_angstrom": 10.611, "positions_angstrom": {"C": [[1.46, 9.17, 10.11], [2.49, 2.74, 10.0], [0.42, 0.41, 0.86], [4.57, 9.38, 2.32], [1.98, 8.16, 0.48], [6.73, 6.98, 2.7], [4.0, 6.04, 6.79], [8.39, 4.79, 3.3], [5.57, 4.26, 8.32], [5.77, 1.28, 7.01], [5.1, 2.01, 2.38], [5.86, 6.55, 10.41], [8.01, 4.74, 0.42], [9.9, 7.65, 2.56], [3.3, 0.64, 4.97], [9.31, 2.11, 1.84], [7.66, 1.28, 4.77], [6.39, 4.13, 5.29], [0.26, 1.65, 1.59], [1.46, 7.03, 8.27], [5.36, 3.37, 9.46], [8.76, 2.89, 6.85], [4.76, 0.29, 10.13], [3.58, 3.96, 1.93], [0.18, 0.76, 4.87], [1.45, 0.05, 10.53], [9.89, 10.21, 0.43], [3.4, 3.23, 6.14], [2.05, 3.79, 6.84], [8.4, 6.78, 5.38], [6.37, 2.82, 2.15], [4.46, 6.59, 0.29], [8.35, 4.98, 9.47], [8.3, 7.76, 10.55], [3.47, 5.69, 10.42], [9.08, 10.23, 6.97], [0.34, 5.9, 0.32], [10.49, 7.34, 8.11], [7.93, 9.63, 6.6], [0.92, 6.04, 5.54], [2.2, 6.27, 2.77], [10.55, 2.75, 9.18], [7.6, 1.99, 9.76], [9.5, 4.17, 6.21], [0.13, 9.77, 9.82], [1.59, 10.16, 7.33], [4.11, 8.7, 8.64], [4.84, 9.31, 9.85], [7.16, 0.18, 1.55], [0.35, 4.54, 1.12], [6.58, 7.31, 7.88], [5.81, 9.06, 4.92], [7.54, 9.58, 2.12], [2.39, 0.86, 7.9], [3.94, 2.75, 2.71], [1.31, 3.34, 3.91], [5.67, 5.93, 2.91], [2.3, 8.76, 4.61]], "Si": [[5.23, 0.36, 1.51], [3.03, 2.43, 4.34], [1.73, 4.48, 2.46], [1.87, 6.51, 10.06], [6.8, 3.32, 0.3], [1.66, 10.3, 5.43], [8.87, 3.15, 8.73], [0.45, 1.81, 3.45], [7.28, 6.46, 0.93], [6.6, 10.59, 5.71], [3.76, 3.88, 10.56], [0.77, 2.98, 0.14], [0.68, 4.14, 5.53], [3.83, 1.4, 6.63], [3.89, 9.57, 4.18], [8.48, 0.97, 0.42], [5.87, 1.5, 8.99], [0.85, 7.18, 1.69], [2.2, 5.78, 6.99], [6.51, 4.33, 3.33], [9.54, 6.52, 9.69], [9.31, 1.17, 5.88], [8.16, 4.9, 5.16], [7.73, 1.61, 2.92], [7.0, 2.54, 6.04], [6.61, 5.69, 8.85], [9.22, 4.09, 1.77], [1.53, 2.63, 8.28], [2.33, 8.77, 8.39], [4.0, 5.79, 2.24], [2.91, 0.94, 9.74], [4.87, 4.43, 6.49], [7.21, 7.96, 6.23], [4.76, 7.42, 7.61], [8.56, 6.72, 3.44], [3.89, 8.42, 0.76], [6.57, 8.16, 9.64], [9.05, 8.75, 1.37], [9.93, 6.34, 6.49], [10.47, 9.5, 7.96], [6.19, 8.7, 3.09], [1.75, 7.13, 4.34]]}}, "density": {"method": "It's an input.", "g_per_cm3": 2.61}, "pressure": {"method": "The static pressure at that density, in r²SCAN+rVV10 by our DFT code.", "known_error": "It was within 1.5 GPa of VASP's in 19 films. It depends on the quench, and isn't a prediction of a deposited film's stress.", "gpa": -9.2}, "thermal_conductivity": {"method": "Calculated by the harmonic theory of Allen and Feldman, in r²SCAN+rVV10 without spin, by our plane-wave PAW DFT code. That relaxed the cell's atoms again at its volume, to 0.003 eV/Å, and found its force constants by perturbation theory, at 500 eV and the k-point (¼, ¼, ¼). They were interpolated to 4×4×4 wavevectors, with the long-ranged forces of the Born charges. A mode's diffusivity sums its couplings to the others by the heat flux, and we gave that sum's delta function a Gaussian's standard deviation of 1.8 meV, which is four spacings of the lower half of the modes. The modes have Bose–Einstein statistics, and the structure is frozen at every temperature. Anharmonicity, the long free paths of sound waves, any electrons' heat and a film's interfaces are left out.", "known_error": "It failed its check, and can read far too low. For 17 films of silicon nitride, silicon and carbon at room temperature, it gave a median 0.7 of the measured value, and 0.4 to 1.0 for eight in ten. It told them apart no better than one constant does. Hydrogenated silicon came out at a third of the measured value, and a bulk diamond-like carbon at under a tenth. Three carbon films read 0.8 to 1.5 at room temperature, and 0.4 to 0.9 at 100 K.", "cautions": ["Some of these results are doubtful; see the notes after them."], "at_300_k_w_per_m_k": 1.27, "along_x_y_and_z_at_300_k_w_per_m_k": [1.37, 1.27, 1.16], "by_temperature_w_per_m_k": {"100 K": 0.51, "150 K": 0.808, "200 K": 1.02, "250 K": 1.17, "300 K": 1.27, "400 K": 1.39, "500 K": 1.46, "600 K": 1.5}, "notes_on_the_results": {"cautions": ["In this cell, halving or doubling the Gaussian changes the value at 300 K by 12%.", "In this cell, halving or doubling the Gaussian changes the value at 100 K by 26%."]}}, "dielectric_response": {"method": "Perturbation theory in r²SCAN+rVV10 by our DFT code, on a shifted 2×2×2 mesh, with the ions' part from the harmonic modes at Γ. One soft mode can dominate that part in a cell.", "known_error": "These weren't checked against measurements, and defect levels in a quenched cell's gap can inflate them. In 16 cells the electronic constant was a median 7% above that of a method in VASP, and the static one 11%.", "electronic_dielectric_constant": 9.86, "static_dielectric_constant": 14.5, "mean_born_charges_e": {"C": -1.94, "Si": 2.68}}, "run_times": ["r²SCAN+rVV10 relaxation, perturbation theory with a field and Allen–Feldman sums in our DFT code (100 atoms): 511 s on 16 vCPUs (AMD EPYC)."]}